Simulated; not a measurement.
{"property": "core-level binding energies and their shifts (XPS)", "molecule": "PEt3", "molecule_name": "triethylphosphine", "structure_from": "One conformer of a single free molecule, which r²SCAN+rVV10 in our DFT code relaxed from the learned potential OrbMol's. Some such vapours are largely dimers, and some of these compounds may never have been made.", "series": ["Core levels of compounds of P, as free molecules, changing the ligands", "Core levels of the compounds MEt3, as free molecules, changing the central atom M"], "definition": "A binding energy is the energy that takes one electron out of that atom's core shell, with the other electrons relaxed and the nuclei held, as in the main line of an X-ray photoelectron spectrum (XPS). It counts from the vacuum level. A shift is this line less the other, so that a positive one is a higher binding energy. Its initial-state part is the change in the depth of the shell's Kohn–Sham level without a hole, and its final-state part is the rest, which is negative where the hole is better screened. Satellites, multiplets and vibrations are left out.", "method": "Plane-wave PAW DFT in VASP 6.6.1, in r²SCAN, HSE06, RPBE and PBEsol, all on that one structure, with a cutoff of 450 eV, real-space projectors, Gaussian smearing of 0.05 eV and a cube 18 Å wide, with the Coulomb kernel cut off. The PAW files are P_GW, C and H. Each energy is the difference of two self-consistent total energies, with and without the hole (ΔSCF). The hole is spherical and has no spin, and the rest of the core is frozen. The runs have no spin. The electron leaves the molecule. With a hole the bands' fillings are held, with few or no empty bands, so VASP's warnings of too few bands and of their order are expected. The energy is minimised until a step gains under 3 meV, or for at most 40 steps (twice, if those still gain over 30), in PBEsol from the ground state's orbitals, and then in each other functional from the last one's. That aims at the state which grows out of the ground state, though where the hole pulls an empty level down, electrons can drift into it. Charges are Bader's, from critic2, and count the hole's own. They're only a rough guide to a shift, since a hole makes its atom's basin swell, and the border between two atoms of one element moves easily.", "scale": "The calculation gives only differences, so each functional is made to match one measured line of each element, which no shift depends on: P 2p3/2 at 137.04 eV in PH3 gas (our estimate from the 136.87 eV of Perry et al., 1974, on a later calibration); C 1s at 290.84 eV in CH4 gas (as given by Wang and Chong, 2025).", "known_errors": "Our lab check was on free molecules. r²SCAN missed 90 measured shifts between two gases or two atoms of one by 0.14 eV on average, or 7% of their mean size (HSE06 by 0.16 eV, RPBE by 0.21 eV and PBEsol by 0.17 eV), and by 0.8 at most, and had the right sign in 86 of the 86 of 0.2 eV or more. That met our own marks. On the molecules by which we chose the PAW files, r²SCAN's shifts differed on average from those of all-electron PySCF, whose whole core relaxes, by 0.25 eV for P (7%; 6 molecules; 0.10 eV in the final-state part alone) and 0.05 eV for C (1%; 10 molecules; 0.03 eV in the final-state part alone). A line also depends on its structure: bonds 0.02 Å shorter moved one molecule's Hf 4f by 0.22 eV.", "lines": [{"line": "P 2p3/2", "atom": "P1", "which_is": "P bonded to 3 C", "atoms_like_it_with_itself": 1, "bond_lengths_ang": {"C": [1.85, 1.85, 1.86]}, "binding_energy_eV": {"r²SCAN": 135.33, "HSE06": 135.38, "RPBE": 135.3, "PBEsol": 135.4}, "shifts": [{"from": "free PH3's P bonded to 3 H", "eV": {"r²SCAN": -1.71, "HSE06": -1.66, "RPBE": -1.74, "PBEsol": -1.64}, "initial-state_part_in_r²SCAN_eV": -0.68, "final-state_part_in_r²SCAN_eV": -1.03}], "in_r²SCAN": {"bader_charge_without_and_with_the_hole_e": [1.43, 0.38]}}, {"line": "C 1s", "atom": "C2", "which_is": "C bonded to 3 H and C", "atoms_like_it_with_itself": 3, "bond_lengths_ang": {"H": [1.09, 1.09, 1.09], "C": [1.53]}, "binding_energy_eV": {"r²SCAN": 290.49, "HSE06": 290.5, "RPBE": 290.43, "PBEsol": 290.5}, "shifts": [{"from": "free CH4's C bonded to 4 H", "eV": {"r²SCAN": -0.35, "HSE06": -0.34, "RPBE": -0.41, "PBEsol": -0.34}, "initial-state_part_in_r²SCAN_eV": 0.38, "final-state_part_in_r²SCAN_eV": -0.73}], "in_r²SCAN": {"bader_charge_without_and_with_the_hole_e": [0.1, -1.08]}}, {"line": "C 1s", "atom": "C3", "which_is": "C bonded to 2 H, C and P", "atoms_like_it_with_itself": 3, "bond_lengths_ang": {"H": [1.09, 1.09], "C": [1.53], "P": [1.85]}, "binding_energy_eV": {"r²SCAN": 290.13, "HSE06": 290.16, "RPBE": 290.08, "PBEsol": 290.21}, "shifts": [{"from": "free CH4's C bonded to 4 H", "eV": {"r²SCAN": -0.71, "HSE06": -0.69, "RPBE": -0.76, "PBEsol": -0.63}, "initial-state_part_in_r²SCAN_eV": 0.55, "final-state_part_in_r²SCAN_eV": -1.26}], "in_r²SCAN": {"bader_charge_without_and_with_the_hole_e": [-0.47, -1.27]}}], "agreement_of_the_functionals": {"shifts_whose_sign_they_agree_on": 3, "shifts_whose_sign_they_disagree_on": 0, "their_mean_span": "0.10 eV, or 11% of the shifts' mean size"}, "structure": {"about": "In Å. The atoms with lines are numbered.", "atoms": ["P1 0.00 0.00 0.00", "C2 -2.36 -1.12 1.05", "C3 -1.16 -1.43 0.16", "H -2.98 -2.01 1.20", "H -2.04 -0.76 2.03", "H -3.00 -0.36 0.61", "H -1.49 -1.77 -0.83", "H -0.58 -2.25 0.59", "C -1.73 0.76 -2.21", "C -1.04 1.22 -0.93", "H -2.42 -0.06 -2.02", "H -2.31 1.57 -2.66", "H -1.02 0.42 -2.96", "H -0.39 2.07 -1.14", "H -1.77 1.60 -0.21", "C 2.05 0.38 -1.90", "C 1.09 -0.66 -1.34", "H 1.51 1.18 -2.41", "H 2.64 0.84 -1.10", "H 2.74 -0.06 -2.62", "H 1.65 -1.49 -0.89", "H 0.48 -1.10 -2.15"]}, "run_times": ["the ground state of a molecule in VASP, in PBEsol and then RPBE and then r²SCAN and then HSE06 (22 atoms): 228 s on 16 vCPUs (AMD EPYC).", "a core hole of a molecule in VASP, in PBEsol and then RPBE and then r²SCAN and then HSE06, 3 runs (22 atoms): 181 to 301 s each on 16 vCPUs (AMD EPYC, Intel Xeon)."]}